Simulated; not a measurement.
{"property": "migration barrier of a dopant or an impurity", "host": "Ga2O3", "host_structure": "β-phase", "guest": "Ca", "defect": "interstitial Ca", "charge": 2, "unpaired_electrons": 0, "choice_of_charge": "Only this charge was tried. It needn't be the stable one at a given Fermi level.", "definition": "The highest point of the lowest path that was found on which the guest can travel without end in at least one direction, counted from the defect's lowest form (a form is a relaxed local minimum), at a fixed charge and spin. As for diffusion in equilibrium, the path needn't pass through that form, though a guest that starts there has to get out of it first. The guest may take a host atom's site while that atom stays beside it (within 3.3 Å for the lowest form, unless the path has a lower one, and about 4.5 Å on the way, or 0.3 Å more in the larger cell). It leaves out the energy to form the defect, and any trapping at others.", "method": "Plane-wave PAW DFT in our DFT code, on the host's r²SCAN lattice, with the supercell fixed and all atoms free. Forms were relaxed from many starts and joined by climbing-image elastic bands, in r²SCAN at 420 eV, in 90 sites with one mean-value k-point. The search then went on from its low forms and hops in 240 sites with one mean-value k-point. In all it took 165 relaxations and 133 bands in r²SCAN. r²SCAN's barrier is from single points on the deciding structures, at 520 eV with 2×2×2 k-points. HSE06's adds to each of those the change from r²SCAN to HSE06 in the 90-site cell, where both relaxed the forms and the bands. HSE06 had no search of its own. The barrier has no spin polarisation. Single points at 420 eV, with the searches' k-points, then tested the lowest form and the highest saddle against r²SCAN's triplet and, if that lay under 2.5 eV above, against a start with opposite spins. Warnings about magnetism can come from those. A charged cell has a uniform background, and no correction, which would nearly cancel in a barrier. There is no zero-point, thermal, spin–orbit or added dispersion term.", "known_errors": "Against measured barriers of interstitials, r²SCAN missed 13 in covalent semiconductors, mostly silicon, by 0.11 eV on average (at worst 0.75 too low); 5 of H, Li and He in TiO₂, SnO₂ and In₂O₃ by 0.42 eV on average (at worst 1.15 too low); and 10 loosely measured ones, most in nitrides, by 0.43 eV on average (at worst 1.15 too low). HSE06 did about as well. None was of a halogen or in HfO₂, ZrO₂ or Al₂O₃, and a measured barrier can include trapping or be along a harder direction. The search can miss a lower form or path. A second one, with other random starts and twice the effort, moved 3 of 97 barriers by over 0.1 eV. VASP, on the same structures, came within 0.02 eV of 18 r²SCAN barriers of closed-shell defects in hosts with a gap, on average, and 0.11 at worst.", "migration_barrier_eV": {"r2SCAN": 0.65, "HSE06": 0.62}, "r2SCAN_barrier_is_for_travel": "along [0 1 0]", "directions": {"about": "These are r²SCAN's as relaxed, and those by extent count from form A. Directions and planes are in the conventional cell, and stand for their equivalents, which together may span more dimensions than one path does. All but the lowest had a lighter search, and so are upper bounds.", "r2SCAN_barriers_by_extent_of_travel_eV": {"along [0 1 0]": 0.64, "within the (2 0 -1) plane": 1.57, "in all three dimensions": 1.87}}, "path": {"about": "Structures and energies here are r²SCAN's as relaxed, before the final single points, and energies count from form A. A letter stands for all of a form's copies by symmetry, and a hop may be taken either way. Up to five of the lowest forms are listed, with those on the path. Other atoms than those named may lie well off their sites.", "forms": {"A": {"r2SCAN_energy_eV": 0.0, "is": "Ca 0.8 Å from a site of Ga, with a displaced Ga atom 2.6 Å from it. Nearest to the guest are 3 O at 2.05 to 2.16 Å and 3 O at 2.46 to 2.49 Å."}, "B": {"r2SCAN_energy_eV": 0.27, "is": "Ca between the sites. Nearest to the guest are 3 O at 2.09 to 2.12 Å and 3 O at 2.37 to 2.57 Å."}, "C": {"r2SCAN_energy_eV": 0.36, "is": "Ca between the sites. Nearest to the guest are 6 O at 2.14 to 2.34 Å."}, "D": {"r2SCAN_energy_eV": 0.39, "is": "Ca between the sites, with a displaced Ga atom 2.7 Å from it. Nearest to the guest are 4 O at 2.04 to 2.28 Å."}, "E": {"r2SCAN_energy_eV": 0.41, "is": "Ca between the sites, with a displaced Ga atom 2.8 Å from it. Nearest to the guest are 4 O at 2.04 to 2.25 Å."}}, "hops": [{"hop": 1, "between": ["B", "C"], "largest_moves": "Ga by 1.2 Å and Ca by 0.6 Å", "r2SCAN_energies_along_it_eV": [0.27, 0.41, 0.64, 0.46, 0.36], "is_the_highest": true}, {"hop": 2, "between": ["D", "B"], "largest_moves": "Ga by 1.0 Å", "r2SCAN_energies_along_it_eV": [0.39, 0.5, 0.46, 0.3, 0.27]}, {"hop": 3, "between": ["E", "D"], "largest_moves": "Ca by 1.4 Å", "r2SCAN_energies_along_it_eV": [0.41, 0.47, 0.5, 0.45, 0.39]}, {"hop": 4, "between": ["E", "B"], "largest_moves": "Ga by 1.0 Å", "r2SCAN_energies_along_it_eV": [0.41, 0.5, 0.45, 0.3, 0.27]}], "a_sequence_of_hops_that_repeats": [1, 1, 2, 3, 4], "at_the_highest_saddle": "Nearest to the guest are 6 O at 2.10 to 2.45 Å.", "r2SCAN_top_of_the_lowest_path_found_that_passes_through_A_as_relaxed_eV": 1.76}, "r2SCAN_as_relaxed_by_sites_in_the_supercell_eV": {"90": 0.56, "240": 0.65, "90, for the larger cell's form and saddle": 0.56}, "structures": {"about": "The cells are the host's r²SCAN ones. The atoms are those within 4.5 Å of the guest, in Å from it, as r²SCAN relaxed them. The saddle needn't lie beside the lowest form.", "space_group": "C2/m (12)", "conventional_cell_ang": [[12.255, 0.0, 0.0], [0.0, 3.039, 0.0], [-1.386, 0.0, 5.64]], "supercell_ang": [[13.641, 0.0, -5.64], [-2.772, 9.117, 11.281], [-2.772, -9.117, 11.281]], "lowest_form": ["Ca 0.00 0.00 0.00", "O -1.71 0.00 -1.13", "O 0.51 -1.79 1.10", "O 0.51 1.79 1.10", "O -1.68 0.00 1.80", "O 0.94 -1.50 -1.75", "O 0.94 1.50 -1.75", "Ga 1.99 0.00 -1.72", "O 2.67 0.00 0.04", "Ga -0.88 -1.61 2.35", "Ga -0.88 1.61 2.35", "Ga 0.61 -3.09 -0.40", "Ga 0.61 3.09 -0.40", "Ga -2.50 1.60 -1.20", "Ga -2.50 -1.60 -1.20", "Ga 2.39 1.60 1.67", "Ga 2.39 -1.60 1.67", "O -1.29 -2.98 -0.83", "O -1.29 2.98 -0.83", "O 2.03 0.00 2.70", "O -0.55 0.00 -3.75", "Ga 0.38 1.56 -3.54", "Ga 0.38 -1.56 -3.54", "O 2.54 -3.03 0.20", "O 2.54 3.03 0.20", "O -3.64 -1.55 0.25", "O -3.64 1.55 0.25", "Ga -3.72 0.00 1.60", "O -1.87 -3.08 1.97", "O -1.87 3.08 1.97", "O -0.37 -1.53 4.07", "O -0.37 1.53 4.07", "O -2.87 1.59 -2.98", "O -2.87 -1.59 -2.98", "O 3.53 0.00 -2.69", "Ga 4.37 0.00 -0.84"], "highest_saddle": ["Ca 0.00 0.00 0.00", "O -2.06 0.32 -0.31", "O -0.37 -1.23 1.70", "O 0.87 -1.22 -1.60", "O 2.21 0.21 0.56", "O -0.17 1.77 1.50", "O 0.84 1.75 -1.48", "Ga 1.81 1.94 0.06", "Ga 2.32 -1.40 -0.48", "Ga -2.25 -1.29 1.06", "Ga -2.14 1.89 0.94", "Ga -0.38 0.28 3.01", "Ga 1.13 0.31 -2.87", "Ga -2.32 0.32 -2.15", "O -1.77 -2.68 -0.25", "O -2.32 0.35 2.30", "O -0.84 0.30 -3.31", "O 2.23 -2.79 0.64", "O 1.55 0.30 3.29", "O -1.75 3.35 -0.27", "O 3.03 0.26 -2.33", "Ga -0.37 -2.70 2.99", "Ga -2.20 -2.72 -2.03", "Ga 1.03 -2.77 -2.79", "O -3.22 -1.24 -2.39", "O 2.22 3.54 0.67", "Ga 4.11 0.33 1.02", "O -4.08 -1.23 0.61", "O -2.33 -2.80 2.33", "Ga 1.12 -4.21 0.28", "O -0.85 -2.70 -3.35", "Ga -0.33 3.30 2.92", "O -3.22 1.87 -2.39", "O 4.25 -1.22 -0.32", "Ga 1.04 3.36 -2.70", "O -0.75 -1.21 4.20", "O -4.03 1.87 0.60", "O 1.23 -1.21 -4.14", "Ga -2.19 3.36 -2.04"]}, "warnings_in_any_run_including_those_set_aside": {"cutoff_below_recommended": "The cutoff of 420 eV is below the recommended 500 eV.", "neb_end_point": "The last end point is at least 0.023 eV higher than another geometry on the same side of the energy maximum, so the barrier from this end point is underestimated.", "lost_moment": "An atom or the cell lost its initial magnetic moment."}, "run_times": ["a first look at one charge, with several r²SCAN relaxations side by side, in our DFT code (91 atoms): 191 s on 16 vCPUs (AMD EPYC).", "a stretch of the search, which is many r²SCAN relaxations and elastic bands, in our DFT code, 4 runs (91 to 241 atoms): 286 to 6,289 s each on 16 vCPUs (AMD EPYC).", "r²SCAN single point, in our DFT code, 2 runs (91 atoms): 18 to 20 s each on 16 vCPUs (AMD EPYC).", "r²SCAN single point, at the higher cutoff and on the finer mesh, in our DFT code, 4 runs (241 atoms): 225 to 275 s each on 16 vCPUs (AMD EPYC).", "relaxations in r²SCAN and then in HSE06, in our DFT code (91 atoms): 90 s on 16 vCPUs (AMD EPYC).", "elastic bands in r²SCAN and then in HSE06, with their ends' relaxations, in our DFT code, 3 runs (91 atoms): 280 to 457 s each on 16 vCPUs (AMD EPYC, Intel Xeon).", "HSE06 single point, in our DFT code (91 atoms): 47 s on 16 vCPUs (AMD EPYC).", "r²SCAN single points that test a closed shell against spin-polarised states, in our DFT code, 3 runs (91 to 241 atoms): 49 to 296 s each on 16 vCPUs (AMD EPYC)."]}